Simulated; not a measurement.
{"material": "amorphous Al₀.₆Sr₀.₄O₁.₃ on InAs", "family": "amorphous insulators on silicon, germanium and other cubic channels", "design": {"channel": "InAs", "host": "Al", "guest": "Sr", "share": 0.4, "nitrogen": 0}, "what": "one periodic stack of amorphous Al₀.₆Sr₀.₄O₁.₃ and InAs(001), with two interfaces", "formula": "Al44In48Sr29As40O107", "method": "A stack is periodic, with two abrupt interfaces on InAs(001), and has no native oxide, interlayer, hydrogen or fixed charge. Both of the channel's faces end in In. The insulator has just enough extra anions to take the electrons of the faces' cut bonds. The insulator was melted and quenched between the faces by the learned potential PET-MAD, with every mass set to 25 u, under restraints that keep the channel whole, its back bonds free of anions, the anions apart and the film unpolarised. Then r²SCAN relaxed it for up to about eight steps at one k-point, with the channel's inner planes held, and lined up the two sides by the potentials at their atoms. The insulator's edges are medians over 6 cells of the glass alone, which PET-MAD quenched and r²SCAN relaxed. They are from PBE0 with 1/ε∞ of exact exchange, in one snapshot of PET-MAD's zero-point and 300 K vibrations. The channel's edges are HSE06's at r²SCAN's lattice, with the valence edge raised as spin–orbit coupling raises r²SCAN's. The code is our DFT code, but for the channel's lattice and spin–orbit shift and the glass's ε∞, which are VASP's.", "check_against_measurements": {"summary": "This method failed its check, against internal photoemission from one group on 12 channels and photoemission from seven groups on silicon. Between channels, a change in the insulator's conduction edge over the channel's valence edge was 0.68 eV off (root mean square), where 0.5 was allowed and predicting no change gives 0.70. A change of insulator was 0.69 eV off for electrons, against 0.64, and 0.87 for holes, against 0.92. Without silica, both were about twice as far off as predicting no change. Against internal photoemission, the conduction edges of insulators other than silica lay 0.5 eV too low on silicon, on average, and 0.5 eV too high on germanium. Barriers for holes were 0.7 eV too high on average, and Al₂O₃'s and HfO₂'s on silicon 0.9 to 2.3 eV too high. Nine of the alloy channels weren't compared, SiGe among them. The channel's gap, which the barrier for electrons subtracts, is unchecked, as are the density, the permittivity and the bonds.", "properties": {}}, "caveats": ["The potential feels no long-range field, and it sets where the ions near the interface end up, and so the interface's dipole. Melting eight pairs again in r²SCAN moved their mean barriers by up to 0.7 eV, and the standard errors leave that out.", "A stack has a gap if r²SCAN gives it over 0.3 eV at its one k-point. The others are averaged in, and the mean is unsound if they are the majority.", "By our own rule, a cell is partly crystallised if its cations' strongest Bragg peak is over half a perfect crystal's. Glassy ones have 0.15 to 0.4 of it, and some lie between.", "The hybrid's gaps of these glasses can miss those of real films by about 2 eV either way. Silica's is 9.9 eV against a measured 8.9 (Afanas'ev and Stesmans, 2000)."], "against_photoemission": "This very pair wasn't compared. In the check's Al₂O₃ on InAs, the insulator's conduction edge over the channel's valence edge is 0.26 eV above one group's measured value, and the barrier for holes is 0.80 eV above what follows from that group's gap of the insulator. This design may miss by another amount.", "this_stack": {"electron_barrier_ev": 3.407, "hole_barrier_ev": 2.515, "r2scan_gap_at_one_k_point_ev": 1.33}, "mean_of_all_stacks": {"electron_barrier_ev": 3.319, "hole_barrier_ev": 2.602, "percent_with_a_gap": 100.0}, "partly_crystallised": false, "strongest_bragg_peak_of_the_cations": 0.155, "mean_atom_of_the_channel_faces": {"bonds_to_insulator_anions": 2.375, "bonds_to_insulator_cations": 0.688, "bonds_along_the_face": 0.0, "share_with_under_four_bonds": 0.0}, "largest_force_left_ev_angstrom": 0.055, "quench_ps": 13.8, "structure_from_learned_potential": {"lattice_angstrom": [[12.219, 0.0, 0.0], [0.0, 12.219, 0.0], [0.0, 0.0, 35.623]], "sites_fractional": [["In", 0.009, 0.9967, 0.4262], ["In", 0.2067, 0.2322, 0.4197], ["In", 0.9928, 0.5014, 0.4374], ["In", 0.2554, 0.7522, 0.4199], ["In", 0.4705, 0.9811, 0.4226], ["In", 0.7808, 0.2751, 0.4305], ["In", 0.5399, 0.5682, 0.45], ["In", 0.758, 0.7548, 0.4156], ["As", 0.1117, 0.3891, 0.3853], ["As", 0.3678, 0.1319, 0.3833], ["As", 0.1278, 0.8763, 0.3817], ["As", 0.3882, 0.609, 0.39], ["As", 0.623, 0.3866, 0.394], ["As", 0.8815, 0.129, 0.3866], ["As", 0.6202, 0.8837, 0.3817], ["As", 0.8805, 0.6083, 0.3846], ["In", 0.0001, 0.2514, 0.3422], ["In", 0.2516, 0.0019, 0.34], ["In", 0.9971, 0.7451, 0.3429], ["In", 0.2536, 0.5007, 0.3436], ["In", 0.5111, 0.2601, 0.344], ["In", 0.7551, 0.0081, 0.3428], ["In", 0.4953, 0.7441, 0.3433], ["In", 0.744, 0.4914, 0.3434], ["As", 0.125, 0.125, 0.3001], ["As", 0.375, 0.375, 0.3001], ["As", 0.125, 0.625, 0.3001], ["As", 0.375, 0.875, 0.3001], ["As", 0.625, 0.125, 0.3001], ["As", 0.875, 0.375, 0.3001], ["As", 0.625, 0.625, 0.3001], ["As", 0.875, 0.875, 0.3001], ["In", 0.0, 0.0, 0.2573], ["In", 0.25, 0.25, 0.2573], ["In", 0.0, 0.5, 0.2573], ["In", 0.25, 0.75, 0.2573], ["In", 0.5, 0.0, 0.2573], ["In", 0.75, 0.25, 0.2573], ["In", 0.5, 0.5, 0.2573], ["In", 0.75, 0.75, 0.2573], ["As", 0.125, 0.375, 0.2144], ["As", 0.375, 0.125, 0.2144], ["As", 0.125, 0.875, 0.2144], ["As", 0.375, 0.625, 0.2144], ["As", 0.625, 0.375, 0.2144], ["As", 0.875, 0.125, 0.2144], ["As", 0.625, 0.875, 0.2144], ["As", 0.875, 0.625, 0.2144], ["In", 0.0, 0.25, 0.1715], ["In", 0.25, 0.0, 0.1715], ["In", 0.0, 0.75, 0.1715], ["In", 0.25, 0.5, 0.1715], ["In", 0.5, 0.25, 0.1715], ["In", 0.75, 0.0, 0.1715], ["In", 0.5, 0.75, 0.1715], ["In", 0.75, 0.5, 0.1715], ["As", 0.125, 0.125, 0.1286], ["As", 0.375, 0.375, 0.1286], ["As", 0.125, 0.625, 0.1286], ["As", 0.375, 0.875, 0.1286], ["As", 0.625, 0.125, 0.1286], ["As", 0.875, 0.375, 0.1286], ["As", 0.625, 0.625, 0.1286], ["As", 0.875, 0.875, 0.1286], ["In", 0.997, 0.0028, 0.0873], ["In", 0.2516, 0.2511, 0.0877], ["In", 0.9949, 0.503, 0.0838], ["In", 0.2438, 0.7512, 0.0869], ["In", 0.5042, 0.9996, 0.087], ["In", 0.7432, 0.2583, 0.0841], ["In", 0.4922, 0.5052, 0.0853], ["In", 0.752, 0.7479, 0.0853], ["As", 0.1397, 0.3867, 0.0458], ["As", 0.3852, 0.1334, 0.0474], ["As", 0.1163, 0.8737, 0.0449], ["As", 0.3604, 0.6266, 0.0425], ["As", 0.6062, 0.3817, 0.0383], ["As", 0.8807, 0.1342, 0.0435], ["As", 0.6237, 0.8739, 0.0439], ["As", 0.8572, 0.6194, 0.0362], ["In", 0.0489, 0.2314, 0.0093], ["In", 0.2657, 0.9931, 0.0105], ["In", 0.9714, 0.7692, 0.0012], ["In", 0.251, 0.5021, 0.9925], ["In", 0.4683, 0.2656, 0.9934], ["In", 0.7564, 0.9987, 0.006], ["In", 0.4725, 0.7684, 0.0033], ["In", 0.6819, 0.5391, 0.994], ["O", 0.7528, 0.5897, 0.6555], ["O", 0.1647, 0.8564, 0.6973], ["O", 0.562, 0.6455, 0.9729], ["Al", 0.7234, 0.3293, 0.8237], ["O", 0.3506, 0.4892, 0.6029], ["Sr", 0.7861, 0.1402, 0.8804], ["O", 0.9782, 0.3703, 0.6807], ["Sr", 0.8832, 0.8162, 0.5601], ["O", 0.308, 0.0394, 0.677], ["O", 0.0487, 0.472, 0.6115], ["O", 0.7377, 0.8267, 0.6582], ["Sr", 0.853, 0.4979, 0.5936], ["O", 0.4088, 0.4953, 0.7378], ["Al", 0.9119, 0.3482, 0.5121], ["O", 0.1047, 0.1281, 0.449], ["O", 0.0796, 0.9893, 0.6411], ["O", 0.3724, 0.5153, 0.9457], ["Al", 0.0923, 0.95, 0.5282], ["O", 0.5761, 0.2902, 0.9445], ["O", 0.39, 0.847, 0.4463], ["Al", 0.8064, 0.812, 0.8649], ["Al", 0.8296, 0.7152, 0.6588], ["Sr", 0.5043, 0.4564, 0.8459], ["Sr", 0.2651, 0.4829, 0.4993], ["Sr", 0.8595, 0.0716, 0.5147], ["Sr", 0.6205, 0.8071, 0.5071], ["O", 0.7739, 0.3435, 0.5306], ["O", 0.4162, 0.2933, 0.6026], ["Al", 0.106, 0.5128, 0.9145], ["Al", 0.2058, 0.9544, 0.6619], ["Sr", 0.105, 0.3285, 0.8437], ["Sr", 0.3781, 0.5516, 0.6703], ["O", 0.5515, 0.4783, 0.6405], ["Sr", 0.8782, 0.032, 0.627], ["Al", 0.861, 0.9593, 0.9365], ["O", 0.1913, 0.1497, 0.9115], ["Al", 0.0549, 0.1528, 0.9222], ["Sr", 0.2249, 0.4946, 0.7631], ["Al", 0.5519, 0.1588, 0.8362], ["O", 0.8327, 0.5707, 0.8201], ["Al", 0.2651, 0.1839, 0.9515], ["O", 0.0724, 0.0826, 0.7644], ["Al", 0.5734, 0.7148, 0.8635], ["O", 0.2725, 0.858, 0.6299], ["O", 0.4089, 0.8347, 0.5269], ["Al", 0.4873, 0.2176, 0.914], ["O", 0.601, 0.6392, 0.8228], ["Sr", 0.9875, 0.5535, 0.7117], ["Sr", 0.0751, 0.7608, 0.6423], ["O", 0.224, 0.934, 0.9545], ["O", 0.1089, 0.8258, 0.7912], ["O", 0.5109, 0.9014, 0.6604], ["O", 0.505, 0.6143, 0.89], ["O", 0.9768, 0.4498, 0.9019], ["O", 0.5291, 0.0551, 0.5849], ["O", 0.4233, 0.632, 0.4876], ["O", 0.189, 0.3007, 0.6305], ["O", 0.9804, 0.2135, 0.885], ["O", 0.0045, 0.2311, 0.5138], ["Al", 0.6482, 0.932, 0.6712], ["O", 0.9371, 0.7319, 0.6906], ["Al", 0.9038, 0.4633, 0.799], ["O", 0.6941, 0.7498, 0.8882], ["Al", 0.8651, 0.2905, 0.6622], ["O", 0.1185, 0.5377, 0.9621], ["O", 0.1564, 0.5963, 0.5452], ["O", 0.5234, 0.8435, 0.8522], ["O", 0.4641, 0.2584, 0.8146], ["O", 0.1347, 0.8173, 0.5398], ["Sr", 0.2985, 0.7303, 0.5725], ["O", 0.6971, 0.6257, 0.7565], ["O", 0.6545, 0.9962, 0.7158], ["Sr", 0.806, 0.5654, 0.8889], ["O", 0.4499, 0.0541, 0.8256], ["Al", 0.411, 0.9294, 0.852], ["Sr", 0.6552, 0.2231, 0.5909], ["Sr", 0.407, 0.0296, 0.532], ["O", 0.1109, 0.633, 0.8884], ["O", 0.8038, 0.8747, 0.5021], ["O", 0.6855, 0.1886, 0.8222], ["O", 0.7634, 0.0683, 0.5735], ["O", 0.5862, 0.4215, 0.566], ["Al", 0.0423, 0.7478, 0.902], ["Al", 0.1322, 0.1822, 0.4951], ["Al", 0.1845, 0.1728, 0.769], ["O", 0.0995, 0.8741, 0.8869], ["O", 0.2457, 0.2723, 0.4781], ["O", 0.4357, 0.7082, 0.6192], ["Al", 0.2509, 0.7904, 0.7965], ["O", 0.8033, 0.2872, 0.9242], ["O", 0.8981, 0.8472, 0.4299], ["Sr", 0.1035, 0.1357, 0.5909], ["O", 0.8938, 0.3773, 0.4622], ["O", 0.3994, 0.9509, 0.9005], ["Al", 0.1084, 0.6886, 0.5074], ["Al", 0.6142, 0.1205, 0.4922], ["O", 0.6153, 0.0021, 0.5187], ["O", 0.761, 0.365, 0.6395], ["O", 0.6555, 0.4061, 0.7887], ["O", 0.226, 0.7365, 0.4787], ["O", 0.1801, 0.6279, 0.7113], ["Al", 0.1002, 0.9199, 0.9332], ["O", 0.8217, 0.9394, 0.8886], ["O", 0.6763, 0.3771, 0.8699], ["O", 0.4166, 0.9243, 0.9848], ["Sr", 0.0467, 0.6656, 0.825], ["Al", 0.678, 0.4659, 0.6638], ["Al", 0.6456, 0.9853, 0.568], ["Sr", 0.6196, 0.7105, 0.6159], ["Sr", 0.9498, 0.2553, 0.748], ["O", 0.7104, 0.4881, 0.9407], ["O", 0.66, 0.6822, 0.4557], ["Sr", 0.0165, 0.9005, 0.7394], ["O", 0.9685, 0.7205, 0.5019], ["O", 0.0433, 0.4872, 0.7994], ["O", 0.2217, 0.1704, 0.8201], ["Al", 0.4839, 0.4263, 0.6005], ["O", 0.493, 0.0932, 0.466], ["O", 0.6589, 0.434, 0.7104], ["O", 0.015, 0.9456, 0.4845], ["O", 0.8676, 0.334, 0.8176], ["Al", 0.6308, 0.369, 0.5222], ["O", 0.5687, 0.2357, 0.5181], ["Al", 0.0958, 0.4741, 0.5635], ["Sr", 0.5094, 0.326, 0.7432], ["O", 0.1385, 0.3048, 0.7613], ["O", 0.4074, 0.1509, 0.9488], ["O", 0.2945, 0.8908, 0.8285], ["Al", 0.4005, 0.8135, 0.6497], ["O", 0.5664, 0.4308, 0.4833], ["O", 0.2018, 0.3744, 0.5577], ["Al", 0.2526, 0.7542, 0.716], ["O", 0.3236, 0.8158, 0.7546], ["Sr", 0.4502, 0.1209, 0.6428], ["Al", 0.9371, 0.3224, 0.9179], ["Al", 0.3601, 0.1594, 0.8074], ["Sr", 0.425, 0.9909, 0.7284], ["O", 0.8144, 0.1941, 0.6946], ["O", 0.3942, 0.7504, 0.9444], ["O", 0.9723, 0.4484, 0.5404], ["O", 0.1065, 0.5625, 0.4723], ["O", 0.8603, 0.4539, 0.7516], ["Al", 0.9187, 0.8335, 0.4782], ["O", 0.5685, 0.1355, 0.8847], ["O", 0.9918, 0.9904, 0.5618], ["O", 0.9176, 0.7313, 0.8796], ["Al", 0.2836, 0.36, 0.5986], ["O", 0.7324, 0.1579, 0.4688], ["Sr", 0.5984, 0.9341, 0.9135], ["O", 0.3758, 0.7382, 0.6909], ["Al", 0.3667, 0.7653, 0.4874], ["O", 0.8567, 0.8795, 0.978], ["O", 0.0398, 0.794, 0.9488], ["O", 0.416, 0.3263, 0.8926], ["O", 0.1801, 0.0722, 0.5256], ["O", 0.6744, 0.844, 0.572], ["Al", 0.6812, 0.1258, 0.6938], ["O", 0.2994, 0.3251, 0.964], ["O", 0.9962, 0.0239, 0.9355], ["O", 0.8964, 0.7039, 0.6142], ["Al", 0.0565, 0.3499, 0.6383], ["Al", 0.6834, 0.3608, 0.9215], ["O", 0.3283, 0.1445, 0.7594], ["O", 0.5567, 0.1942, 0.6961], ["Al", 0.7331, 0.6658, 0.8023], ["Sr", 0.4766, 0.662, 0.7632], ["O", 0.9567, 0.2409, 0.6256], ["O", 0.7899, 0.7913, 0.8167], ["O", 0.2042, 0.4214, 0.8955], ["Al", 0.3535, 0.8875, 0.9408], ["O", 0.6884, 0.0597, 0.6485], ["O", 0.0167, 0.2601, 0.9534], ["Sr", 0.4525, 0.2826, 0.4606], ["Sr", 0.1274, 0.9914, 0.8337], ["O", 0.1806, 0.1349, 0.9886], ["Al", 0.4605, 0.6256, 0.936], ["Al", 0.7174, 0.4844, 0.7511], ["O", 0.266, 0.6492, 0.8025], ["Al", 0.324, 0.3995, 0.9206], ["O", 0.7448, 0.0393, 0.9485]]}, "structure_after_r2scan": {"lattice_angstrom": [[12.219, 0.0, 0.0], [0.0, 12.219, 0.0], [0.0, 0.0, 35.623]], "sites_fractional": [["In", 0.0072, 0.9961, 0.4265], ["In", 0.203, 0.231, 0.4206], ["In", 0.9882, 0.5026, 0.4386], ["In", 0.252, 0.7497, 0.42], ["In", 0.4651, 0.9821, 0.4228], ["In", 0.7775, 0.2735, 0.4305], ["In", 0.5345, 0.5684, 0.451], ["In", 0.7538, 0.7554, 0.4166], ["As", 0.1096, 0.3892, 0.386], ["As", 0.3641, 0.1324, 0.3832], ["As", 0.1257, 0.8751, 0.382], ["As", 0.3865, 0.6084, 0.39], ["As", 0.6204, 0.3853, 0.3941], ["As", 0.8803, 0.1294, 0.3869], ["As", 0.6177, 0.8856, 0.3827], ["As", 0.8769, 0.6096, 0.3852], ["In", 0.9999, 0.2514, 0.3425], ["In", 0.2497, 0.9999, 0.3402], ["In", 0.9954, 0.7441, 0.3434], ["In", 0.2518, 0.499, 0.3438], ["In", 0.5099, 0.2588, 0.3445], ["In", 0.7544, 0.0075, 0.3432], ["In", 0.4956, 0.7449, 0.3439], ["In", 0.7432, 0.4905, 0.3439], ["As", 0.125, 0.125, 0.3001], ["As", 0.375, 0.375, 0.3001], ["As", 0.125, 0.625, 0.3001], ["As", 0.375, 0.875, 0.3001], ["As", 0.625, 0.125, 0.3001], ["As", 0.875, 0.375, 0.3001], ["As", 0.625, 0.625, 0.3001], ["As", 0.875, 0.875, 0.3001], ["In", 0.0, 0.0, 0.2573], ["In", 0.25, 0.25, 0.2573], ["In", 0.0, 0.5, 0.2573], ["In", 0.25, 0.75, 0.2573], ["In", 0.5, 0.0, 0.2573], ["In", 0.75, 0.25, 0.2573], ["In", 0.5, 0.5, 0.2573], ["In", 0.75, 0.75, 0.2573], ["As", 0.125, 0.375, 0.2144], ["As", 0.375, 0.125, 0.2144], ["As", 0.125, 0.875, 0.2144], ["As", 0.375, 0.625, 0.2144], ["As", 0.625, 0.375, 0.2144], ["As", 0.875, 0.125, 0.2144], ["As", 0.625, 0.875, 0.2144], ["As", 0.875, 0.625, 0.2144], ["In", 0.0, 0.25, 0.1715], ["In", 0.25, 0.0, 0.1715], ["In", 0.0, 0.75, 0.1715], ["In", 0.25, 0.5, 0.1715], ["In", 0.5, 0.25, 0.1715], ["In", 0.75, 0.0, 0.1715], ["In", 0.5, 0.75, 0.1715], ["In", 0.75, 0.5, 0.1715], ["As", 0.125, 0.125, 0.1286], ["As", 0.375, 0.375, 0.1286], ["As", 0.125, 0.625, 0.1286], ["As", 0.375, 0.875, 0.1286], ["As", 0.625, 0.125, 0.1286], ["As", 0.875, 0.375, 0.1286], ["As", 0.625, 0.625, 0.1286], ["As", 0.875, 0.875, 0.1286], ["In", 0.9974, 0.0023, 0.0868], ["In", 0.2514, 0.2517, 0.0873], ["In", 0.9955, 0.5025, 0.0836], ["In", 0.245, 0.7504, 0.0862], ["In", 0.5047, 0.9993, 0.0865], ["In", 0.7445, 0.2569, 0.084], ["In", 0.4935, 0.5043, 0.0847], ["In", 0.7536, 0.7469, 0.0846], ["As", 0.1427, 0.3906, 0.0454], ["As", 0.3885, 0.1366, 0.0471], ["As", 0.1199, 0.8757, 0.0441], ["As", 0.3638, 0.6277, 0.0414], ["As", 0.6101, 0.3809, 0.0383], ["As", 0.8833, 0.1358, 0.0428], ["As", 0.6276, 0.8756, 0.0432], ["As", 0.8602, 0.6182, 0.0357], ["In", 0.0517, 0.2347, 0.009], ["In", 0.2693, 0.9966, 0.0098], ["In", 0.9765, 0.7687, 0.0011], ["In", 0.2548, 0.503, 0.991], ["In", 0.4722, 0.2672, 0.9928], ["In", 0.7617, 0.9986, 0.0047], ["In", 0.4791, 0.7694, 0.0022], ["In", 0.6864, 0.537, 0.9933], ["O", 0.7455, 0.5804, 0.6529], ["O", 0.1693, 0.8394, 0.698], ["O", 0.5659, 0.6418, 0.9726], ["Al", 0.7252, 0.3308, 0.8236], ["O", 0.3443, 0.479, 0.6049], ["Sr", 0.7902, 0.1351, 0.8771], ["O", 0.9754, 0.3579, 0.6798], ["Sr", 0.8802, 0.8037, 0.558], ["O", 0.3089, 0.0273, 0.6775], ["O", 0.0427, 0.4593, 0.6104], ["O", 0.7434, 0.8179, 0.6582], ["Sr", 0.8472, 0.489, 0.5926], ["O", 0.4185, 0.491, 0.7405], ["Al", 0.9059, 0.3461, 0.5113], ["O", 0.1048, 0.1236, 0.4496], ["O", 0.0788, 0.9718, 0.6437], ["O", 0.3736, 0.5221, 0.9438], ["Al", 0.0863, 0.9452, 0.5289], ["O", 0.5784, 0.2925, 0.9444], ["O", 0.3862, 0.8465, 0.4456], ["Al", 0.8149, 0.8092, 0.8641], ["Al", 0.83, 0.7009, 0.6577], ["Sr", 0.5066, 0.4612, 0.8429], ["Sr", 0.2635, 0.4808, 0.4997], ["Sr", 0.854, 0.0673, 0.5155], ["Sr", 0.6145, 0.8083, 0.5063], ["O", 0.7684, 0.3453, 0.5304], ["O", 0.4114, 0.2835, 0.6012], ["Al", 0.107, 0.5054, 0.9143], ["Al", 0.2083, 0.9393, 0.6634], ["Sr", 0.1072, 0.3199, 0.8448], ["Sr", 0.3745, 0.5368, 0.6725], ["O", 0.5455, 0.4581, 0.6427], ["Sr", 0.8719, 0.0222, 0.6263], ["Al", 0.8682, 0.9569, 0.9356], ["O", 0.1946, 0.1561, 0.9116], ["Al", 0.0587, 0.1493, 0.9225], ["Sr", 0.2358, 0.4854, 0.7669], ["Al", 0.5517, 0.1619, 0.8359], ["O", 0.8398, 0.5685, 0.819], ["Al", 0.2685, 0.1897, 0.9514], ["O", 0.0743, 0.0768, 0.7636], ["Al", 0.5804, 0.7162, 0.8617], ["O", 0.2736, 0.8457, 0.6304], ["O", 0.4039, 0.8385, 0.5268], ["Al", 0.4902, 0.2194, 0.9136], ["O", 0.6084, 0.643, 0.8205], ["Sr", 0.0013, 0.54, 0.7118], ["Sr", 0.0713, 0.7573, 0.6394], ["O", 0.2304, 0.9351, 0.9539], ["O", 0.1167, 0.823, 0.7905], ["O", 0.5146, 0.8839, 0.6593], ["O", 0.5117, 0.6156, 0.8883], ["O", 0.9794, 0.4418, 0.9012], ["O", 0.524, 0.0498, 0.5851], ["O", 0.4193, 0.6355, 0.4886], ["O", 0.1837, 0.2873, 0.6289], ["O", 0.9825, 0.2053, 0.8849], ["O", 0.9963, 0.2281, 0.5121], ["Al", 0.6492, 0.9195, 0.6712], ["O", 0.9411, 0.7111, 0.6883], ["Al", 0.9104, 0.458, 0.7995], ["O", 0.7008, 0.749, 0.8869], ["Al", 0.8615, 0.2781, 0.6619], ["O", 0.1173, 0.5295, 0.9622], ["O", 0.1521, 0.5919, 0.5449], ["O", 0.5305, 0.8458, 0.852], ["O", 0.4618, 0.2592, 0.8138], ["O", 0.127, 0.8117, 0.5406], ["Sr", 0.2988, 0.7252, 0.5715], ["O", 0.7083, 0.6238, 0.755], ["O", 0.6532, 0.9821, 0.716], ["Sr", 0.8114, 0.5626, 0.8881], ["O", 0.453, 0.0547, 0.8254], ["Al", 0.417, 0.9301, 0.8517], ["Sr", 0.6486, 0.2216, 0.5905], ["Sr", 0.4025, 0.0328, 0.5322], ["O", 0.1147, 0.6265, 0.8891], ["O", 0.7996, 0.8694, 0.5006], ["O", 0.684, 0.1916, 0.8211], ["O", 0.7576, 0.068, 0.574], ["O", 0.5798, 0.4191, 0.5667], ["Al", 0.0485, 0.7427, 0.902], ["Al", 0.1266, 0.1793, 0.496], ["Al", 0.1861, 0.1677, 0.7679], ["O", 0.1075, 0.8678, 0.8866], ["O", 0.2412, 0.2691, 0.4789], ["O", 0.4359, 0.696, 0.6175], ["Al", 0.2582, 0.7854, 0.7969], ["O", 0.8017, 0.2811, 0.9211], ["O", 0.8956, 0.8484, 0.4288], ["Sr", 0.1063, 0.1164, 0.5951], ["O", 0.8876, 0.3775, 0.4618], ["O", 0.4067, 0.9554, 0.9001], ["Al", 0.1056, 0.6857, 0.507], ["Al", 0.6105, 0.1198, 0.492], ["O", 0.6137, 0.0022, 0.5187], ["O", 0.7587, 0.354, 0.639], ["O", 0.6603, 0.408, 0.7883], ["O", 0.2217, 0.7393, 0.4788], ["O", 0.1921, 0.6112, 0.7139], ["Al", 0.1077, 0.9148, 0.9326], ["O", 0.8302, 0.9365, 0.8878], ["O", 0.6759, 0.3817, 0.8689], ["O", 0.4201, 0.9266, 0.9857], ["Sr", 0.0581, 0.6593, 0.8247], ["Al", 0.6762, 0.4554, 0.6632], ["Al", 0.6418, 0.9832, 0.568], ["Sr", 0.6201, 0.7087, 0.6148], ["Sr", 0.9534, 0.2491, 0.7467], ["O", 0.7183, 0.4847, 0.9405], ["O", 0.6582, 0.6786, 0.4564], ["Sr", 0.0232, 0.8958, 0.7385], ["O", 0.9665, 0.7164, 0.499], ["O", 0.0503, 0.4784, 0.8014], ["O", 0.2223, 0.1656, 0.8192], ["Al", 0.4777, 0.4182, 0.6014], ["O", 0.4883, 0.0924, 0.4664], ["O", 0.6669, 0.4275, 0.7105], ["O", 0.0104, 0.9435, 0.4851], ["O", 0.8695, 0.3308, 0.8188], ["Al", 0.6249, 0.3687, 0.5226], ["O", 0.5652, 0.2345, 0.5182], ["Al", 0.0918, 0.4683, 0.5627], ["Sr", 0.5185, 0.3209, 0.7438], ["O", 0.1407, 0.2993, 0.7594], ["O", 0.4099, 0.1541, 0.9487], ["O", 0.3016, 0.8877, 0.8282], ["Al", 0.4022, 0.7984, 0.649], ["O", 0.5573, 0.4305, 0.4842], ["O", 0.1992, 0.371, 0.5566], ["Al", 0.2595, 0.7402, 0.7169], ["O", 0.3323, 0.8036, 0.7548], ["Sr", 0.4492, 0.1128, 0.6434], ["Al", 0.9361, 0.3151, 0.9167], ["Al", 0.3609, 0.1564, 0.8065], ["Sr", 0.4303, 0.987, 0.7292], ["O", 0.8116, 0.1818, 0.6946], ["O", 0.4098, 0.7575, 0.9428], ["O", 0.9687, 0.4463, 0.5388], ["O", 0.108, 0.5613, 0.4714], ["O", 0.8683, 0.4473, 0.752], ["Al", 0.9158, 0.8316, 0.4769], ["O", 0.5722, 0.1384, 0.8843], ["O", 0.9856, 0.9815, 0.5631], ["O", 0.9234, 0.7276, 0.8799], ["Al", 0.2785, 0.3506, 0.5978], ["O", 0.7291, 0.1563, 0.4687], ["Sr", 0.6054, 0.9313, 0.9122], ["O", 0.3805, 0.7238, 0.6905], ["Al", 0.362, 0.7685, 0.4873], ["O", 0.8629, 0.8787, 0.9777], ["O", 0.0476, 0.7898, 0.9489], ["O", 0.4224, 0.3303, 0.8922], ["O", 0.1724, 0.0688, 0.5271], ["O", 0.6733, 0.8426, 0.5713], ["Al", 0.679, 0.1129, 0.6944], ["O", 0.3063, 0.3305, 0.9641], ["O", 0.0044, 0.0185, 0.9354], ["O", 0.8927, 0.693, 0.6123], ["Al", 0.0513, 0.337, 0.6369], ["Al", 0.6852, 0.3599, 0.9201], ["O", 0.3292, 0.1379, 0.7588], ["O", 0.554, 0.1799, 0.6983], ["Al", 0.7427, 0.6652, 0.8009], ["Sr", 0.495, 0.6612, 0.7586], ["O", 0.9531, 0.2258, 0.6256], ["O", 0.7997, 0.7901, 0.8159], ["O", 0.2075, 0.4174, 0.8954], ["Al", 0.3617, 0.893, 0.9406], ["O", 0.6835, 0.0486, 0.6489], ["O", 0.013, 0.2548, 0.9533], ["Sr", 0.4459, 0.2811, 0.4618], ["Sr", 0.1309, 0.9844, 0.8324], ["O", 0.185, 0.1402, 0.9886], ["Al", 0.4675, 0.6281, 0.9343], ["Al", 0.7262, 0.4816, 0.7504], ["O", 0.262, 0.645, 0.8053], ["Al", 0.3295, 0.4032, 0.9196], ["O", 0.7515, 0.0364, 0.9473]]}, "definitions": "The barrier for holes is the channel's valence edge less the insulator's, and that for electrons is the insulator's conduction edge less the channel's. By our own rule, the glass's valence edge passes over one filled level for every 20 anions, which in oxides usually puts it 0.2 to 0.7 eV under the highest, and with nitrogen can put it further. Its conduction edge passes over up to as many empty levels that are spread over fewer than ten atoms.", "run_times": ["r²SCAN and HSE06 on the channel's crystal in our DFT code (8 atoms): 52 s on 16 vCPUs (AMD EPYC).", "melt, quench and vibrations of the glass with PET-MAD, 6 runs (115 atoms): 1,566 to 2,793 s each on 4 vCPUs (AMD EPYC).", "r²SCAN relaxation of the glass in our DFT code, 6 runs (115 atoms): 110 to 306 s each on 16 vCPUs (AMD EPYC, Intel Xeon).", "levels of the glass in our DFT code, once with HSE06 and twice with dielectric-dependent PBE0, 6 runs (115 atoms): 234 to 694 s each on 16 vCPUs (AMD EPYC, Intel Xeon).", "melt and quench of the insulator on the channel with PET-MAD, 10 runs (268 atoms): 600 to 1,744 s each on 16 vCPUs (AMD EPYC, Intel Xeon).", "r²SCAN relaxation of the stack in our DFT code, 10 runs (268 atoms): 335 to 1,149 s each on 16 vCPUs (AMD EPYC, Intel Xeon)."]}